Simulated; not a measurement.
{"material": "Al(001) on ZnF₂(110) (rutile structure)", "family": "metal films on ceramics with which they would react", "design": {"metal": "Al(001)", "substrate": "ZnF2(110)"}, "interface": "Al(001) on ZnF₂(110) (rutile structure)", "metal_structure": "fcc", "model": "A clean film on a clean face, at 0 K. It is strained to a common cell with at least six of its atoms to a layer, and never to a smaller one or a multiple of that, even where the two lattices match, so it usually meets the face at many different sites. The work of adhesion is the work to part them, or twice the metal's surface energy if that is less. The contact angle follows from it by the Young–Dupré equation.", "method": "r²SCAN+rVV10 with PAW at 450 eV, in the DFT code. The learned potential PET-MAD searched for the face's reconstruction and the film's placing, and DFT relaxed the lowest that it found, with the ceramic's lower half held and the film's outer layers rigid. There is no dipole correction. Each material's crystal and surface energy, and an insulator's band edges, were calculated once beforehand, and aren't among this design's timed runs.", "check_against_measurements": {"summary": "This method failed its check. On 45 pairs that would react, changes in the work of adhesion were 1.3 J/m² from those of liquid drops, mostly read at second hand, where 0.45 was allowed and predicting none gives 0.94. Under half of the large changes had the right sign. The drops' works were divided by 0.78, for temperature. A real drop lies on the products of its reaction, while this film lies on the unreacted crystal. The angle was not scored, and the height and any barrier are unchecked.", "properties": {}}, "known_limit": "The work to part is the strained film's, while the metal's surface energy is the unstrained one. The contact angle, the cap on the work of adhesion and any interface energy therefore mix the two, and may be biased where the strain changes the film's area by over 5%, as it does in this cell. The size of that bias wasn't calculated.", "warnings": ["A barrier below about 1 eV may be no barrier at all, since r²SCAN's Fermi level stops near its own conduction edge, which lies up to 0.8 eV below HSE06's."], "work_of_adhesion_J_per_m2": 0.65, "work_to_part_J_per_m2": 0.65, "work_to_part_before_sides_relax_J_per_m2": 1.51, "work_to_part_by_PET_MAD_J_per_m2": 0.53, "given_back_as_sides_relax_J_per_m2": {"film": 0.07, "ceramic": 0.79}, "contact_angle_degrees": 117, "metal_surface_energy_J_per_m2": 1.2, "ceramic_surface_energy_mean_of_both_faces_J_per_m2": 0.74, "first_layer_above_highest_ceramic_atom_angstrom": 1.92, "first_layer_to_nearest_ceramic_atom": {"Al–F": {"least_angstrom": 1.87, "mean_angstrom": 2.7, "film_atoms": 11, "film_atoms_near_the_least": 4, "near_means_within_angstrom": 0.35}, "Al–Zn": {"least_angstrom": 2.69, "mean_angstrom": 3.43, "film_atoms": 11, "film_atoms_near_the_least": 2, "near_means_within_angstrom": 0.35}}, "in_the_top_angstrom_of_a_cell_of_the_bare_face": "1 F", "area_angstrom2": 82.6, "film_principal_strains": [0.0001, -0.0564], "angle_as_laid_between_film_shortest_in_plane_bond_and_face_shortest_repeat_degrees": 25.3, "k_mesh": [4, 2, 1], "electron_barrier_with_HSE06_edges_eV": 0.79, "ceramic_HSE06_gap_on_its_mesh_eV": 6.19, "barrier_range_over_the_middle_atoms_eV": 2.15, "barrier_definition": "The bulk's HSE06 conduction edge, lined up on the electrostatic potential at the slab's middle atoms, less the slab's r²SCAN+rVV10 Fermi level. The range is the span of those atoms' line-ups. That span is between single sites of a thin, relaxed slab, and isn't the mean's error. In 173 test designs the innermost atoms alone moved the mean by at most about 0.25 eV.", "bulk_HSE06_and_r2SCAN_edges_seconds_on_16_CPUs": 20, "crystals": ["ZnF₂ is indexed in P42/mnm, with a = 4.683 Å, c = 3.118 Å, as DFT relaxed it. It started from the Crystallography Open Database's entry 2103615, which PET-MAD relaxed first."], "structure_relaxed_by_PET_MAD": {"cell_angstrom": [[0.0, -6.237, 0.0], [13.245, -3.118, 0.0], [0.0, 0.0, 28.553]], "elements": ["F", "F", "F", "F", "F", "F", "F", "F", "F", "F", "F", "F", "Zn", "Zn", "Zn", "Zn", "Zn", "Zn", "Zn", "Zn", "F", "F", "F", "F", "F", "F", "F", "F", "F", "F", "F", "F", "F", "F", "F", "F", "Zn", "Zn", "Zn", "Zn", "Zn", "Zn", "Zn", "Zn", "F", "F", "F", "F", "F", "F", "F", "F", "F", "F", "F", "F", "F", "F", "F", "F", "Zn", "Zn", "Zn", "Zn", "Zn", "Zn", "Zn", "Zn", "F", "F", "F", "F", "Al", "Al", "Al", "Al", "Al", "Al", "Al", "Al", "Al", "Al", "Al", "Al", "Al", "Al", "Al", "Al", "Al", "Al", "Al", "Al", "Al", "Al", "Al", "Al", "Al", "Al", "Al", "Al", "Al", "Al", "Al", "Al", "Al", "Al", "Al", "Al", "Al", "Al", "Al", "Al", "Al", "Al", "Al", "Al"], "positions_angstrom": [[3.311, -6.24, 5.5], [3.311, -3.122, 5.5], [9.934, -6.24, 5.5], [9.934, -3.122, 5.5], [1.227, -4.679, 6.632], [1.227, -1.56, 6.632], [7.85, -4.679, 6.632], [7.85, -7.797, 6.632], [5.394, -4.679, 6.632], [5.394, -1.56, 6.632], [12.017, -4.679, 6.632], [12.017, -7.797, 6.632], [6.622, -6.238, 6.827], [6.622, -3.12, 6.827], [13.245, -6.238, 6.827], [13.245, -3.12, 6.827], [3.311, -4.68, 6.641], [3.311, -1.562, 6.641], [9.934, -4.68, 6.641], [9.934, -7.799, 6.641], [3.312, -6.238, 8.071], [3.312, -3.12, 8.071], [9.934, -6.238, 8.071], [9.934, -3.12, 8.071], [6.622, -6.237, 8.789], [6.622, -3.119, 8.789], [13.245, -6.237, 8.789], [13.245, -3.119, 8.789], [4.617, -4.678, 10.085], [4.617, -1.559, 10.085], [11.24, -4.678, 10.085], [11.24, -7.796, 10.085], [2.005, -4.678, 10.085], [2.005, -1.559, 10.085], [8.628, -4.678, 10.085], [8.628, -7.796, 10.085], [3.311, -6.237, 10.085], [3.311, -3.118, 10.085], [9.934, -6.237, 10.085], [9.934, -3.118, 10.085], [6.623, -4.678, 10.085], [6.623, -1.559, 10.085], [0.0, -1.559, 10.085], [0.0, -4.678, 10.085], [6.594, -6.245, 11.458], [6.631, -3.114, 11.456], [-0.004, -3.12, 11.488], [-0.007, -0.003, 11.463], [3.292, -6.245, 12.173], [3.284, -3.076, 12.165], [9.95, -6.288, 12.164], [9.95, -3.119, 12.172], [1.283, -4.696, 13.561], [1.285, -1.538, 13.623], [7.896, -4.729, 13.495], [7.895, -7.79, 13.565], [5.328, -4.636, 13.508], [5.328, -1.576, 13.586], [11.937, -4.673, 13.575], [11.937, -7.825, 13.626], [6.579, -6.24, 13.428], [6.644, -3.126, 13.424], [13.236, -6.242, 13.458], [13.232, -3.124, 13.425], [3.306, -4.652, 13.363], [3.31, -1.528, 13.455], [9.916, -4.711, 13.36], [9.915, -7.834, 13.454], [3.545, -6.129, 14.801], [3.223, -3.122, 14.776], [9.974, -6.244, 14.777], [9.655, -3.229, 14.794], [5.417, -8.361, 16.956], [4.148, -5.883, 16.667], [2.977, -9.441, 16.683], [9.022, -9.702, 16.654], [7.74, -7.232, 16.943], [6.589, -10.913, 16.794], [12.564, -11.234, 16.893], [11.504, -8.621, 17.036], [10.181, -12.382, 16.69], [14.907, -10.091, 17.027], [13.852, -13.724, 16.88], [4.771, -10.22, 18.898], [3.575, -7.656, 18.94], [2.392, -5.101, 18.92], [8.395, -11.61, 18.893], [7.193, -9.097, 18.974], [5.975, -6.497, 18.977], [11.997, -13.015, 19.0], [10.773, -10.489, 18.927], [9.586, -7.933, 18.936], [14.415, -11.936, 18.994], [13.208, -9.356, 19.044], [5.381, -8.362, 21.059], [4.177, -5.811, 21.059], [2.972, -9.496, 21.059], [8.993, -9.78, 21.059], [7.789, -7.228, 21.059], [6.585, -10.914, 21.059], [12.605, -11.197, 21.059], [11.401, -8.646, 21.059], [10.197, -12.331, 21.059], [15.014, -10.063, 21.059], [13.81, -13.749, 21.059], [4.779, -10.205, 23.054], [3.575, -7.654, 23.054], [2.37, -5.102, 23.054], [8.391, -11.623, 23.054], [7.187, -9.071, 23.054], [5.983, -6.52, 23.054], [12.003, -13.04, 23.054], [10.799, -10.489, 23.054], [9.595, -7.937, 23.054], [14.412, -11.906, 23.054], [13.208, -9.355, 23.054]]}, "structure_relaxed_by_DFT": {"cell_angstrom": [[0.0, -6.237, 0.0], [13.245, -3.118, 0.0], [0.0, 0.0, 28.553]], "elements": ["F", "F", "F", "F", "F", "F", "F", "F", "F", "F", "F", "F", "Zn", "Zn", "Zn", "Zn", "Zn", "Zn", "Zn", "Zn", "F", "F", "F", "F", "F", "F", "F", "F", "F", "F", "F", "F", "F", "F", "F", "F", "Zn", "Zn", "Zn", "Zn", "Zn", "Zn", "Zn", "Zn", "F", "F", "F", "F", "F", "F", "F", "F", "F", "F", "F", "F", "F", "F", "F", "F", "Zn", "Zn", "Zn", "Zn", "Zn", "Zn", "Zn", "Zn", "F", "F", "F", "F", "Al", "Al", "Al", "Al", "Al", "Al", "Al", "Al", "Al", "Al", "Al", "Al", "Al", "Al", "Al", "Al", "Al", "Al", "Al", "Al", "Al", "Al", "Al", "Al", "Al", "Al", "Al", "Al", "Al", "Al", "Al", "Al", "Al", "Al", "Al", "Al", "Al", "Al", "Al", "Al", "Al", "Al", "Al", "Al"], "positions_angstrom": [[3.311, -6.24, 5.5], [3.311, -3.122, 5.5], [9.934, -6.24, 5.5], [9.934, -3.122, 5.5], [1.227, -4.679, 6.632], [1.227, -1.56, 6.632], [7.85, -4.679, 6.632], [7.85, -7.797, 6.632], [5.394, -4.679, 6.632], [5.394, -1.56, 6.632], [12.017, -4.679, 6.632], [12.017, -7.797, 6.632], [6.622, -6.238, 6.827], [6.622, -3.12, 6.827], [13.245, -6.238, 6.827], [13.245, -3.12, 6.827], [3.311, -4.68, 6.641], [3.311, -1.562, 6.641], [9.934, -4.68, 6.641], [9.934, -7.799, 6.641], [3.312, -6.238, 8.071], [3.312, -3.12, 8.071], [9.934, -6.238, 8.071], [9.934, -3.12, 8.071], [6.622, -6.237, 8.789], [6.622, -3.119, 8.789], [13.245, -6.237, 8.789], [13.245, -3.119, 8.789], [4.617, -4.678, 10.085], [4.617, -1.559, 10.085], [11.24, -4.678, 10.085], [11.24, -7.796, 10.085], [2.005, -4.678, 10.085], [2.005, -1.559, 10.085], [8.628, -4.678, 10.085], [8.628, -7.796, 10.085], [3.311, -6.237, 10.085], [3.311, -3.118, 10.085], [9.934, -6.237, 10.085], [9.934, -3.118, 10.085], [6.623, -4.678, 10.085], [6.623, -1.559, 10.085], [0.0, -1.559, 10.085], [0.0, -4.678, 10.085], [6.607, -6.248, 11.421], [6.641, -3.106, 11.42], [-0.0, -3.118, 11.338], [0.001, 0.0, 11.388], [3.273, -6.246, 12.092], [3.302, -3.048, 12.088], [9.95, -6.306, 12.089], [9.981, -3.106, 12.092], [1.281, -4.692, 13.476], [1.34, -1.466, 13.601], [7.958, -4.715, 13.272], [7.927, -7.788, 13.447], [5.293, -4.634, 13.272], [5.324, -1.562, 13.448], [11.97, -4.661, 13.481], [11.91, -7.886, 13.601], [6.609, -6.203, 13.512], [6.642, -3.145, 13.501], [13.249, -6.234, 14.364], [13.248, -3.116, 13.358], [3.256, -4.64, 13.253], [3.306, -1.521, 13.389], [9.994, -4.712, 13.249], [9.945, -7.832, 13.391], [3.636, -6.088, 14.69], [3.243, -3.148, 14.691], [10.004, -6.202, 14.69], [9.617, -3.265, 14.69], [5.503, -8.415, 16.677], [4.208, -5.972, 16.474], [3.028, -9.373, 16.547], [9.044, -9.614, 16.478], [7.753, -7.169, 16.677], [6.625, -10.912, 16.422], [12.594, -11.221, 16.665], [11.572, -8.67, 16.785], [10.231, -12.449, 16.546], [14.926, -10.03, 16.784], [13.903, -13.712, 16.665], [4.831, -10.228, 18.602], [3.626, -7.662, 18.708], [2.45, -5.107, 18.665], [8.424, -11.592, 18.6], [7.235, -9.083, 18.702], [6.021, -6.5, 18.7], [12.043, -13.016, 18.712], [10.806, -10.476, 18.664], [9.63, -7.922, 18.707], [14.458, -11.921, 18.711], [13.25, -9.351, 18.802], [5.426, -8.357, 20.771], [4.221, -5.806, 20.771], [3.017, -9.491, 20.771], [9.038, -9.775, 20.771], [7.834, -7.223, 20.771], [6.63, -10.909, 20.771], [12.65, -11.192, 20.771], [11.446, -8.641, 20.771], [10.242, -12.326, 20.771], [15.058, -10.058, 20.771], [13.854, -13.744, 20.771], [4.823, -10.2, 22.765], [3.619, -7.649, 22.765], [2.415, -5.097, 22.765], [8.436, -11.618, 22.765], [7.232, -9.066, 22.765], [6.028, -6.515, 22.765], [12.048, -13.035, 22.765], [10.844, -10.484, 22.765], [9.64, -7.932, 22.765], [14.456, -11.901, 22.765], [13.252, -9.35, 22.765]]}, "notes_on_the_results": {"warnings": ["By PET-MAD's energies of known phases, these two would react, by 0.68 eV an atom. This is their contact before any new phase has grown."]}, "run_times": ["search of a film's placings with PET-MAD (116 atoms): 81 s on 16 vCPUs (AMD EPYC).", "r²SCAN+rVV10 relaxation of a slab, 5 runs (44 to 116 atoms): 27 to 590 s each on 16 vCPUs (AMD EPYC, Intel Xeon).", "r²SCAN+rVV10 levels of a slab (116 atoms): 46 s on 16 vCPUs (Intel Xeon)."]}